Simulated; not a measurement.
{"formula": "CePt2", "space_group": "Fd-3m", "property": "a calculation that gave no result", "of": "relaxed structure and ground state", "method": {"name": "OFR2", "program": "VASP 6.6.1", "in_general": "The crystal is relaxed with density functional theory in VASP, a plane-wave PAW code, using OFR2, a meta-GGA functional that takes the density's Laplacian in place of the orbitals' kinetic energy, with spin. DFT starts from a learned potential's guess (PET-MAD or PET-OMat) where that lies near the starting structure, and from the starting structure too where the guess goes far. A few collinear magnetic orders are tried wherever a moment survives, and the relaxation keeps the starting symmetry unless such an order lowers it. All this is at 0 K, for perfectly ordered crystals, without zero-point energy, spin–orbit coupling, a Hubbard U or long-range dispersion forces. VASP gives the energies, forces and stresses, and our own optimiser moves the atoms and the cell, with the stress corrected for the finite cutoff. In our tests 14 of 17 magnets with up to four atoms gave a result, for 4 to 38 core-hours each, and most larger ones hadn't after three hours on 16 CPUs. Its stress missed its energy's slope by enough to move the volumes of elemental H, Mn and Fe by 4 to 5%, and its forces on Zr were noisy by up to 0.08 eV/Å. Two elements that it doesn't take here converged in it to energies that seem too low by over 0.1 eV per atom, and a compound could do the same."}, "notes": ["Its times may leave out other runs that it had begun."], "structure": {"relaxed_in": null, "starting_structure": "a calculated one from the Materials Project", "before_relaxation": {"space_group": "Fd-3m", "origin_choice": 2, "cell": {"a": 7.762}, "sites": [["Ce", "8a", 0.125, 0.125, 0.125], ["Pt", "16d", 0.5, 0.5, 0.5]]}}, "notes_on_the_results": {"notes": ["The electrons settled in another state when the bands were calculated."]}, "run_times": {"this_calculation": ["VASP, OFR2 single point, 11 runs (6 atoms): from 3.1 min (432 k-points) to 32 min (432 k-points, spin-polarised) on 4 vCPUs, summing to 2.7 h.", "VASP, OFR2 single point, 3 runs (12 atoms, 108 k-points, spin-polarised, light settings): 6.0 to 21 min each on 16 vCPUs (AMD EPYC), summing to 39 min.", "The learned potential PET-OMat, finite-difference Hessian to precondition DFT's relaxation, 6 runs (6 atoms): 8 to 10 s each on 4 vCPUs (AMD EPYC), summing to 53 s.", "VASP, OFR2 relaxation, 6 runs (6 atoms, spin-polarised, 3 steps): from 4.2 min to 2.2 h (both of those: 6×6×6 k-mesh) on 16 vCPUs, summing to 3.0 h.", "VASP, OFR2 relaxation (6 atoms, 6×6×6 k-mesh, 3 steps): 9.4 min on 4 vCPUs (Intel Xeon).", "VASP, OFR2 single point with band energies, 3 runs (6 atoms, 432 k-points, bands at 45 k-points, spin-polarised): 2.9 to 16 min each on 16 vCPUs (Intel Xeon), summing to 32 min.", "Together these used 78 vCPU-hours."]}}